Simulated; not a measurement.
{"formula": "Ti6FeCo", "space_group": "I4/mmm", "property": "Bader charges", "method": {"name": "r²SCAN, with Bader's analysis of the density", "program": "our DFT code", "known_error": "In our tests on over 100 crystals, our DFT code's and VASP's mean charges of an element differed by 0.01 e in the median, and by about 0.3 e at most, in perchlorates, where our DFT code's match a calculation with all the electrons."}, "notes": ["Sites are numbered by element in the order of the structure's list, and are given only where an element's atoms differ by 0.05 e or more.", "A Bader charge is not an oxidation state: in a salt it's usually smaller, and in an alloy it also counts how the atoms share the space.", "Our own script averages the atoms' charges, and gives any maximum of the density on a bond between two like atoms of a non-metal or metalloid to those atoms.", "Electrons between the atoms, as in an electride, count as an atom's unless the density has a maximum there.", "The remaining notes are on the crystal's structure and ground state.", "r²SCAN puts the magnetic metals Cr, Fe and Co too low in energy beside many of their compounds, so one that has been made can seem unstable, most of all where that element is among its competing phases.", "r²SCAN can give a metal moments that are too large, or that the real one lacks, and can choose the wrong order."], "values": {"mean_charges_e": {"Ti": 0.51, "Fe": -1.52, "Co": -1.53}, "charges_of_unlike_sites_e": {"Ti1": 0.0, "Ti2": 0.76}, "mean_basin_volumes_Å3": {"Ti": 14.2, "Fe": 18.2, "Co": 18.1}}, "structure": {"cell": {"a": 4.25, "c": 13.468}, "sites": [["Ti", "4e", 0, 0, 0.249], ["Ti", "8g", 0, 0.5, 0.1086], ["Fe", "2a", 0, 0, 0], ["Co", "2b", 0, 0, 0.5]], "relaxed_in": "r²SCAN", "starting_structure": "a calculated one from the Alexandria database"}, "ground_state": {"method": "r²SCAN", "program": "our DFT code", "energy_above_hull_meV_per_atom": 48, "magnetic_order": "ferrimagnetic"}, "run_times": {"this_property": ["Our DFT code, r²SCAN single point with Bader charges (8 atoms, 784 k-points, spin-polarised): 61 s on 4 vCPUs (AMD EPYC)."]}}